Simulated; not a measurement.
{"formula": "Hf2Zr6Pd3Ag", "space_group": "P4/mmm", "property": "plasma frequency and Fermi velocity", "method": {"name": "r²SCAN", "program": "The DFT code and BoltzTraP2 26.3.1", "known_error": "In our tests on 28 metals, its plasma frequencies missed the measured ones by 13% in the median and were mostly too high, most of all in the magnets Fe and FeSn, at 1.7 and 2.6 times the measured."}, "notes": ["BoltzTraP2 interpolated the bands from 570 irreducible k-points. The sums over the Fermi surface are at 300 K, without spin–orbit coupling. The plasma frequency is Drude's, unscreened. All electrons are taken to have one mean free path λ, which isn't calculated. Correlations that make electrons heavier are left out."], "values": {"plasma_frequency_eV": 3.78, "rms_fermi_velocity_1e5_m_per_s": 4.46, "resistivity_times_mean_free_path_1e-16_ohm_m2": 16.8, "lowest_plasma_frequency_eV": 2.66, "highest_plasma_frequency_eV": 4.23, "resistivity_times_mean_free_path_along_best_axis_1e-16_ohm_m2": 13.3, "resistivity_times_mean_free_path_along_worst_axis_1e-16_ohm_m2": 35.5}, "structure": {"cell": {"a": 3.3, "c": 22.213}, "sites": [["Hf", "2g", 0, 0, 0.3225], ["Zr", "2g", 0, 0, 0.1693], ["Zr", "2h", 0.5, 0.5, 0.0772], ["Zr", "2h", 0.5, 0.5, 0.4132], ["Pd", "1a", 0, 0, 0], ["Pd", "2h", 0.5, 0.5, 0.249], ["Ag", "1b", 0, 0, 0.5]], "relaxed_in": "r²SCAN", "starting_structure": "a calculated one, made by putting other elements into a structure from the Materials Project or the Crystallography Open Database and relaxing it with the learned potential PET-OMat"}, "ground_state": {"method": "r²SCAN", "program": "dft", "energy_above_hull_meV_per_atom": 0, "magnetic_order": "none"}, "notes_on_the_results": {"notes": ["The plasma frequency is 4.23 eV in the ab plane and 2.66 along c, with a root mean square of 3.78. On their own k-mesh, these sums have 0.56 states per eV and atom at the Fermi level.", "The resistivity times λ is 13.3 × 10⁻¹⁶ Ω m² in the ab plane and 35.5 along c, with a harmonic mean of 16.8."]}, "run_times": {"this_property": ["r²SCAN single point with band energies, 7 runs (12 atoms, 196 k-points): from 11 s (bands at 56 k-points) to 47 s (bands at 570 k-points) on 16 vCPUs (AMD EPYC), summing to 3.2 min.", "BoltzTraP2, band interpolation and Boltzmann transport, 4 runs (12 atoms, 9 bands): from 3 s (56 irreducible k-points) to 6 s (570 irreducible k-points) on 4 vCPUs (AMD EPYC), summing to 16 s.", "Together these used 52 vCPU-minutes."]}}